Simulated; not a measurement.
{"formula": "CrN2", "space_group": "P-6m2", "property": "Seebeck coefficient against doping and temperature", "of": {"carriers": "electrons"}, "method": {"name": "Boltzmann equation at a constant relaxation time, on HSE06's bands with spin–orbit coupling, as our own script fitted them to its levels and r²SCAN's", "program": "The DFT code and BoltzTraP2 26.3.1", "known_error": "In our tests on 16 doped crystals with gaps under 1 eV in r²SCAN, it missed 66 measured coefficients by 20 μV/K in the median, and nine in ten by under 70."}, "notes": ["BoltzTraP2 interpolated the bands from 199 k-points that symmetry leaves distinct, and misses further points near the edges by about 1 meV.", "The undoped values hang on the gap, and the coefficient above all on the assumption that electrons and holes have the same relaxation time. At 300 K they hold only for a perfect crystal, since a real one's defects can outnumber so few carriers.", "Each mass is that of one parabolic band with as many electrons and the same conductivity or Seebeck coefficient. Those are of the electrons alone, and count the undoped crystal's own among them.", "The values without an axis are for grains of all orientations side by side.", "While one sign of carrier conducts, the coefficient depends on how the relaxation time changes with energy, and not on its length. The second set of values has scattering in proportion to the density of states, which in doped crystals missed measurements by more, nearly always falling short, and sometimes had the wrong sign.", "Doping only moves the Fermi level in the static crystal's bands, which is crude at 10²¹ per cm³. Phonon drag and polarons are left out, and whether the crystal can be so doped or so heated isn't calculated."], "caution": "Some of these results are doubtful; see the notes after them.", "structure": {"cell": {"a": 2.707, "c": 3.678}, "sites": [["Cr", "1a", 0, 0, 0], ["N", "2h", "1/3", "2/3", 0.3169]], "relaxed_in": "r²SCAN", "starting_structure": "a calculated one from the Alexandria database"}, "values": {"net_doping_per_cm3": [1e+18, 1e+19, 1e+20, 1e+21], "seebeck_coefficient_microvolt_per_K": {"300 K": [-503, -308, -134, -42], "600 K": [-317, -401, -218, -84], "900 K": [21, -253, -274, -123]}, "seebeck_coefficient_with_scattering_by_density_of_states_microvolt_per_K": {"300 K": [-444, -251, -89, -13], "600 K": [-9, -327, -157, -29], "900 K": [186, -31, -197, -53]}, "seebeck_coefficient_by_axis_microvolt_per_K": {"a": {"300 K": [-505, -310, -136, -43], "600 K": [-356, -405, -222, -87], "900 K": [-34, -288, -279, -127]}, "c": {"300 K": [-497, -301, -127, -33], "600 K": [-180, -385, -205, -66], "900 K": [174, -119, -252, -101]}}, "conductivity_over_relaxation_time_1e18_per_ohm_m_s": {"300 K": [0.041, 0.4, 3.8, 31], "600 K": [0.058, 0.37, 3.6, 30], "900 K": [0.42, 0.51, 3.3, 29]}, "conductivity_over_relaxation_time_by_axis_1e18_per_ohm_m_s": {"a": {"300 K": [0.048, 0.48, 4.6, 39], "600 K": [0.068, 0.45, 4.4, 38], "900 K": [0.46, 0.61, 4.1, 36]}, "c": {"300 K": [0.025, 0.25, 2.3, 15], "600 K": [0.039, 0.21, 2.0, 14], "900 K": [0.33, 0.32, 1.7, 13]}}, "undoped_seebeck_coefficient_microvolt_per_K": {"300 K": 146, "600 K": 82, "900 K": 61}, "undoped_seebeck_coefficient_with_scattering_by_density_of_states_microvolt_per_K": {"300 K": 585, "600 K": 300, "900 K": 204}, "undoped_seebeck_coefficient_by_axis_microvolt_per_K": {"a": {"300 K": 69, "600 K": 26, "900 K": 7}, "c": {"300 K": 345, "600 K": 232, "900 K": 204}}, "undoped_conductivity_over_relaxation_time_1e18_per_ohm_m_s": {"300 K": 0.00018, "600 K": 0.049, "900 K": 0.42}, "undoped_conductivity_over_relaxation_time_by_axis_1e18_per_ohm_m_s": {"a": {"300 K": 0.0002, "600 K": 0.053, "900 K": 0.46}, "c": {"300 K": 0.00015, "600 K": 0.04, "900 K": 0.34}}, "undoped_carriers_of_each_sign_per_cm3": {"300 K": 1800000000000000.0, "600 K": 5.2e+17, "900 K": 5e+18}, "fermi_level_above_the_conduction_band_bottom_eV": {"300 K": [-0.09, -0.02, 0.06, 0.27], "600 K": [-0.22, -0.11, 0.03, 0.26], "900 K": [-0.27, -0.21, -0.03, 0.23]}, "conductivity_mass_in_electron_masses": {"300 K": [0.69, 0.7, 0.73, 0.91], "600 K": [0.76, 0.76, 0.79, 0.94], "900 K": [0.83, 0.83, 0.85, 0.99]}, "seebeck_mass_in_electron_masses": {"300 K": [1.1, 1.1, 1.1, 1.4], "600 K": [1.2, 1.2, 1.2, 1.5], "900 K": [1.3, 1.3, 1.3, 1.6]}, "highest_power_factor_over_relaxation_time_1e10_W_per_m_K2_s": {"300 K": 7.0, "600 K": 21, "900 K": 43}, "doping_at_that_power_factor_per_cm3": {"300 K": 1e+20, "600 K": 5e+20, "900 K": 1e+21}, "seebeck_coefficient_at_that_power_factor_microvolt_per_K": {"300 K": -125, "600 K": -112, "900 K": -123}, "gap_of_these_bands_eV": 0.47}, "ground_state": {"method": "r²SCAN", "program": "dft", "energy_above_hull_meV_per_atom": 254, "magnetic_order": "none"}, "notes_on_the_results": {"notes": ["The bands are r²SCAN's, corrected by a fit to HSE06's own levels at 108 k-points. Near the edges the fit misses a point that is left out of it by about 10 meV, on average.", "The bands have a gap of 0.47 eV, against a gap of 0.56 eV in r²SCAN with spin–orbit coupling.", "Within 0.3 eV of their bottom, the conduction bands have minima at K (2 valleys). Valleys with a barrier of under 15 meV between them count as one.", "The undoped crystal's own electrons and holes change the coefficient by 10 μV/K or more up to 10¹⁸ per cm³ at 600 K and up to 10¹⁹ at 900 K, and the second set's often at heavier doping and lower temperature too. Those values, of which some even have their sign reversed, hang on the gap, and on giving electrons and holes the same relaxation time.", "The highest power factor is sought among the dopings of 10¹⁷ to 10²¹ per cm³ that give the coefficient the carriers' own sign, and leave the Fermi level within 0.5 eV of the gap. At 900 K it is still rising at one of those limits.", "The remaining notes are on the crystal's structure and ground state.", "Another structure of this formula, one built by analogy in space group P6_3/mmc, lies 18 meV per atom below the crystal.", "At its size, the gap in r²SCAN is typically 20 to 40% too narrow, by our tests, and can be under half the real one."]}, "run_times": {"this_property": ["r²SCAN+SOC single point with band energies, 5 runs (3 atoms, 968 k-points): from 6 s (bands at 12 k-points) to 9 s (bands at 94 k-points) on 4 vCPUs (AMD EPYC), summing to 37 s.", "Gaussian-process model of a hybrid's correction to the bands, 4 runs: 1 to 2 s each on 4 vCPUs (AMD EPYC), summing to 6 s.", "HSE06+SOC single point with band energies, 3 runs (3 atoms, 384 k-points, light settings): from 23 s (bands at 20 k-points) to 30 s (bands at 28 k-points) on 16 vCPUs (AMD EPYC), summing to 82 s.", "BoltzTraP2, band interpolation and Boltzmann transport (3 atoms, 8 bands, 199 irreducible k-points): 14 s on 4 vCPUs (AMD EPYC).", "BoltzTraP2, band interpolation and search for valleys (3 atoms, 8 bands, 199 irreducible k-points): 9 s on 4 vCPUs (AMD EPYC).", "Together these used 26 vCPU-minutes."]}}